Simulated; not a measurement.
{"formula": "Ni3Pd", "space_group": "Pm-3m", "property": "orbital make-up of the electronic states", "method": {"name": "r²SCAN, with Löwdin's projections of the states", "program": "our DFT code", "known_error": "In our tests on 61 crystals, our DFT code and VASP agreed within 0.05 eV on a centre and 1 point on a share nine times in ten, but another choice of orbitals often changes a share by 10 to 60% of itself, and typically moves a centre by 0.1 eV, or by 0.3 for an early metal's d and 0.7 for a metal's p."}, "notes": ["Our DFT code projects the states on free atoms' orbitals, made orthogonal by Löwdin's method, and our own script averages over energy, so counts and shares are approximate.", "A shell's centre is the mean energy of the middle 80% of its filled states, over all its element's atoms, and its marks are the means around their 10% and 90% points. Its count includes its share of the bonds, so a formally empty shell has one too.", "Energies are from the Fermi level, and states are counted down to −12 eV. A shell may have gaps between its marks, so its centre is a mean and needn't be a level. Weight in a distant band can pull a mark far out, and the centre too.", "Densities of states are of both spins, and are converged to about 5%, except beside narrow peaks and in dips. Those at the Fermi level are averaged over about 0.1 eV, so beside a steep edge they take in its tail.", "The rest of the states lies in shells that aren't named, such as most elements' outer s, or in no orbital, as between the atoms. Most metals' empty p shells aren't projected on, so their neighbours' counts and shares take in part of that weight.", "The remaining notes are on the crystal's structure and ground state.", "r²SCAN can give a metal moments that are too large, or that the real one lacks, and can choose the wrong order."], "values": {"filled_shells": {"Ni 3d": {"electrons_per_atom": 8.8, "centre_eV": -2.19, "lower_mark_eV": -4.3, "upper_mark_eV": -0.7}, "Pd 4d": {"electrons_per_atom": 9.3, "centre_eV": -3.78, "lower_mark_eV": -5.5, "upper_mark_eV": -1.2}}, "states_at_the_fermi_level_per_eV_per_atom": 1.24, "mean_states_per_eV_per_atom_in_ranges_from_the_fermi_level": {"−1.5 to 0 eV": 1.7, "−0.3 to 0 eV": 1.02, "0 to 0.3 eV": 1.53, "0 to 1.5 eV": 0.65}, "shares_at_the_fermi_level_percent": {"Ni 3d": 83, "Pd 4d": 10, "the rest": 8}, "states_at_the_fermi_level_per_eV_per_atom_of_its_element": {"Ni 3d": 1.37, "Pd 4d": 0.48}}, "structure": {"cell": {"a": 3.608}, "sites": [["Ni", "3c", 0, 0.5, 0.5], ["Pd", "1a", 0, 0, 0]], "relaxed_in": "r²SCAN", "starting_structure": "a calculated one from the Alexandria database"}, "ground_state": {"method": "r²SCAN", "program": "our DFT code", "energy_above_hull_meV_per_atom": 44, "magnetic_order": "ferromagnetic"}, "notes_on_the_results": {"notes": ["Within 1.5 eV of the Fermi level the density of states, per eV and atom and averaged over about 0.1 eV, is highest (3.11) at −1.25 eV. Within 1.5 eV of the Fermi level it is lowest (0.26) at the upper end of that range."]}, "run_times": {"this_property": ["Our DFT code, r²SCAN single point with density of states (4 atoms, 10×10×10 k-mesh, 18×18×18 k-mesh for the density of states, spin-polarised): 27 s on 4 vCPUs (AMD EPYC)."]}}